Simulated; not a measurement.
{"formula": "W2Co3Si", "space_group": "P6_3/mmc", "property": "optical response and colour of a metal", "method": {"name": "r²SCAN", "program": "dft", "known_error": "In our tests on 21 metals, its reflectance near 633 nm missed the measured one by 4 percentage points in the median, but by 19 to 28 in copper, TiN and AuAl₂, and in an earlier test by 38 in VN."}, "notes": ["The spectrum is that of independent particles, without local fields or spin–orbit coupling. The free electrons' damping isn't calculated, but taken as 0.1 eV. The transitions between bands are smeared by 0.1 eV, and their lifetimes, which would smooth peaks and dips, are left out.", "A reflectance is a flat surface's at normal incidence, and the colour is that of its mirror reflection in daylight. They and ε are means over polarisations. The film is free-standing and has that mean ε, and the sunlight is AM1.5G. The sphere is far smaller than the wavelength, and a value for a range is a mean over photon energy.", "These are the figures of the magnetic order that is given, and can change much with that order. The plasma energy and colour can be far off if the moments are false.", "The lowest plasmon is taken as the first energy at which ε₁ rises through zero with an ε₂ under 2, or under 5 if that zero is sharp.", "The remaining notes are on the crystal's structure and ground state.", "r²SCAN puts the magnetic metals Cr, Fe and Co too low in energy beside many of their compounds, so one that has been made can seem unstable, most of all where that element is among its competing phases."], "caution": "The crystal's structure or ground state is in some doubt; see the notes after the results.", "structure": {"cell": {"a": 4.714, "c": 7.373}, "sites": [["W", "4f", "1/3", "2/3", 0.0641], ["Co", "6h", 0.8294, 0.6588, 0.25], ["Si", "2a", 0, 0, 0]], "relaxed_in": "r²SCAN", "starting_structure": "a calculated one, made by putting other elements into a structure from the Materials Project or the Crystallography Open Database and relaxing it with the learned potential PET-OMat"}, "values": {"unscreened_plasma_energy_of_free_electrons_eV": 2.97, "least_unscreened_plasma_energy_over_polarisations_eV": 2.71, "polarisation_of_plasmon_and_onset": "along c", "lowest_plasmon_eV": null, "interband_onset_eV": null, "reflectance_percent": {"450 nm": 57, "550 nm": 56, "633 nm": 56, "650 nm": 57}, "permittivity_at_633_nm": {"ε1": 3.4, "ε2": 26}, "interband_ε2": {"0.5 eV": 89, "0.75 eV": 54, "1 eV": 49, "1.25 eV": 45, "1.5 eV": 33, "2 eV": 26, "3 eV": 22, "5 eV": 10}, "colour_CIELAB": {"L*": 79, "a*": 0, "b*": 0, "C*": 1}, "sunlight_absorbed_by_an_opaque_piece_percent": 39, "daylight_through_a_10_nm_film_percent": 16, "width_of_hyperbolic_range_eV": 0.0, "absorption_of_a_small_sphere_in_water_um2_per_um3": {"400 to 700 nm": 10, "700 to 1350 nm": 3.8}, "mean_interband_ε2_from_800_to_2500_nm": 51}, "ground_state": {"method": "r²SCAN", "program": "dft", "energy_above_hull_meV_per_atom": 24, "magnetic_order": "ferromagnetic", "kind_of_order_is_decided_in_this_method": false}, "notes_on_the_results": {"notes": ["The free electrons' plasma energy is 2.97 eV (2.7 across c and 3.4 along c). The plasmon is given for light polarised along c, where the crystal conducts best. That polarisation's ε₁ first rises through zero at 0.76 eV, but with an ε₂ of 62 that is too damped to count as a plasmon. That polarisation has no plasmon up to 24 eV.", "For light polarised along c, the ε₂ of the transitions between bands is already over 1 at 0.3 eV, the lowest energy that is looked at, so no onset is given.", "At 633 nm, depending on the polarisation, it reflects 55% across c and 58% along c, a contrast of 3 points.", "The absorption of a small sphere of it in water has no strong, clear peak between 0.5 and 5 eV, but rises to 53 μm² per μm³ by 5 eV. The sphere's plasmon needs ε₁ near −3.5 and a small ε₂.", "From 0.82 eV to 1.23 eV, ε₁ is negative for one polarisation and positive for another, and that is the widest of several such stretches. But to count as hyperbolic it has to be larger in size than ε₂ in both, and no such range is 0.05 eV wide. Within that stretch it comes nearest at 1.04 eV, where ε is 11 + 49i across c and −6.8 + 47i along c.", "The remaining notes are on the crystal's structure and ground state.", "Another structure of this formula, one from our own calculations in space group Cmcm, lies 14 meV per atom below the crystal.", "The magnetic order is undecided, since the lowest states are too close to rank with confidence. DFT often gives a metal weak moments that the real one lacks, so this one's may not be real."]}, "run_times": {"this_property": ["r²SCAN single point with independent-particle optics (12 atoms, 756 k-points, 182 bands, k·p interpolation between the k-points, spin-polarised): 82 s on 16 vCPUs (AMD EPYC)."]}}